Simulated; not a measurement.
{"formula": "Sb2Te2S", "space_group": "R-3m", "property": "infrared spectrum", "method": {"name": "r²SCAN+rVV10, from the harmonic vibrations at Γ and the Born charges, with the response to a field in r²SCAN", "program": "dft", "known_error": "In our tests of r²SCAN on 200 measured infrared and Raman lines of 41 crystals, half of the frequencies were within 1.6% and nine in ten within 7%, soft ones worst, but no intensity was compared with a measurement."}, "notes": ["By symmetry, the optical modes are 2A1g + 2Eg, seen in Raman spectra alone; and 2A2u + 2Eu, seen in infrared spectra alone.", "Only a few kinds of bond are examined in naming a mode's motion, so it may also stretch others.", "The lines are at their harmonic, transverse frequencies. Stability away from Γ wasn't calculated. Intensities are areas, averaged over directions and for a mole of the formula as it's written. A relative one has the largest as 100, and is null where symmetry forbids the line. Brackets give the direction of the field that is absorbed. Only the main shares of the kinetic energy are given.", "The remaining notes are on the crystal's structure and ground state.", "Without spin–orbit coupling, a narrow gap in r²SCAN+rVV10 of a compound of Sb, Te, Hg or Tl can be too wide as well as too narrow.", "With spin–orbit coupling a gap in r²SCAN+rVV10 is usually too narrow, so it needn't be nearer the real one than the gap without."], "caution": "Some of these results are doubtful; see the notes after them.", "values": {"infrared_active_lines": 4, "strongest_line_cm-1": null}, "structure": {"cell": {"a": 4.156, "c": 30.057}, "sites": [["Sb", "6c", 0, 0, 0.3887], ["Te", "6c", 0, 0, 0.22], ["S", "3a", 0, 0, 0]], "relaxed_in": "r²SCAN+rVV10", "starting_structure": "a calculated one from the Alexandria database"}, "ground_state": {"method": "r²SCAN+rVV10", "program": "dft", "energy_above_hull_meV_per_atom": 2, "magnetic_order": "none"}, "notes_on_the_results": {"notes": ["In r²SCAN+rVV10 the least direct gap is only 0.28 eV, under our limit of 0.3 eV, below which the response to a field may not be converged. So the spectrum's numbers are only as calculated, and none but the number of lines counts as a value.", "The Born charges, as means over directions and each element's atoms, are 5.67 for Sb, −2.78 for Te and −5.78 for S. A line's dipole needn't follow from the mean Born charges, since their principal values run from 2.40 to 7.31 for Sb, from −3.79 to −0.76 for Te and from −7.04 to −3.27 for S.", "The highest longitudinal wave lies at 228 cm⁻¹.", "Spin–orbit coupling closes the gap in r²SCAN+rVV10, so these values, which leave it out, may be far off."]}, "run_times": {"this_property": ["r²SCAN+rVV10 finite-difference Γ-point phonons with their ground state (5 atoms, 338 k-points): 90 s on 16 vCPUs (AMD EPYC).", "r²SCAN DFPT permittivity and Born charges with their ground state, 2 runs (5 atoms): 66 min (338 k-points, 9,216-point k-mesh for the field's response in a reduced basis) and 83 min (1,058 k-points, 12,544-point non-uniform k-mesh for the field's response in a reduced basis) on 32 vCPUs (Intel Xeon).", "Together these used 80 vCPU-hours."]}}